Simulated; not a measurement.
{"formula": "Y2O3", "space_group": "Ia-3", "property": "a dopant's or impurity's charge states, levels and formation energy", "of": {"defect": "La on Y's site", "site": ["Y", "8a", 0, 0, 0]}, "series": ["Guests on Y's site in Y2O3 (Ia-3)", "La on Y's site in different crystals"], "results": {"r²SCAN": {"method": {"name": "r²SCAN supercell at one k-point, searched from several starting structures in PBEsol, corrected for its size, and set against HSE06's band edges, with the energies of the states that are stable or nearly so from a larger supercell of 160 atoms", "program": "VASP 6.6.1 for the supercells and the alignment of the band edges, and our DFT code for the host's permittivities, gap in HSE06 and competing phases, with our own scripts for the search, the relaxations and the size correction", "known_error": "As it's run here, against 16 measured levels of s and p elements on a site (12 in Si or Ge), this method was 0.09 eV off on average, or 7% of the gap (34% at worst), where guessing mid-gap is 31% off. That passed our mark. It gave no value for 2 more. The tests of the method as it's run here weren't blind: the calculation, and our rules for which values count, were refined after results on those cases had been seen, though nothing was fitted to them. Formation energies were checked only for 8 interstitial 3d metals in Si, and were 0.43 eV (16%) from measured ones on average, and mostly too low.", "formation_energies": "They are VASP's, all raised by 0.05 eV, which is our DFT code's difference from it on single points at a charge of 0, each with its own elements. That is because VASP's PAW files here are lighter."}, "values": {"host_band_gap_in_HSE06_eV": 5.65, "stable_charges": [0, -1], "transition_levels": [{"charges": "0/-1", "above_valence_band_eV": 5.29, "below_conduction_band_eV": 0.36}], "formation_energy_with_fermi_level_at_valence_band_top_eV": {"0": 0.29, "-1": 5.58, "-2": 11.43}, "formation_energy_with_fermi_level_in_mid_gap_eV": 0.29, "growth_for_these_energies": {"favours_the_defect": "most", "chemical_potentials_from_elements_at_0_K_eV": {"La": -7.53, "Y": -8.04}, "in_equilibrium_with": ["solid La₂O₃ from the Materials Project"]}, "unpaired_electrons": {"0": 0, "-1": 1}}, "bader_charges": {"method": "Bader's partition of r²SCAN's density in our DFT code, on VASP's structures and spins, in units of e. They are usually much smaller than formal charges.", "by_the_cell's_charge": {"0": {"guest": 2.1, "atom_that_it_replaces": 2.22, "nearest_neighbours": [{"element": "O", "count": 6, "mean_charge": -1.45, "in_the_perfect_crystal": -1.47}]}, "−1": {"guest": 1.72, "atom_that_it_replaces": 2.22, "nearest_neighbours": [{"element": "O", "count": 6, "mean_charge": -1.46, "in_the_perfect_crystal": -1.47}]}}}, "second_code": {"method": "Our DFT code repeated the stable states in r²SCAN as single points on VASP's structures and spins, with its own PAW files and its own energies of the elements. It then searched each for a lower electronic state, with the spin free and the atoms held. The structures, the band edges, any change in a larger supercell and any hydrogen-like estimate are taken from the first calculation, so those aren't checked. For a localised carrier only the closed shell at its structure was repeated, since its energy is taken from that.", "levels_above_valence_band": {"(0/−1)": {"VASP_eV": 5.29, "dft_eV": 5.28, "difference_as_percent_of_the_gap": -0.2}}, "formation_energy_from_the_elements_in_mid_gap": {"VASP_eV": 0.75, "dft_eV": 0.8, "difference_as_percent": 6.4}, "search_by_charge": {"0": "It found no state more than 0.05 eV lower.", "−1": "It found no state more than 0.05 eV lower."}}, "g0w0": {"method": "Our DFT code ran G₀W₀ from r²SCAN, without spin–orbit coupling, on the host's own cell, with a k-mesh of 2×2×2, and on the defect's closed shells, with the supercell's 80 sites and one k-point. A closed shell's quasiparticle gives the level with the atoms held, and our own code corrects that for the cell's size, taking its charge as a point. VASP's energy of the relaxation that follows is added where an electron leaves, and subtracted where one arrives. A level that takes several electrons at once is the mean of its steps. These levels weren't converged in the cell's size or checked against measurements, and a d or f level can depend strongly on the functional from which G₀W₀ starts.", "host's_gap_eV": 6.19, "levels": {"(0/−1)": {"r²SCAN's_level_as_percent_of_HSE06's_gap": 94, "G₀W₀'s_level_above_its_valence_band_eV": 5.77, "as_percent_of_its_gap": 93, "steps": [{"from_charge": 0, "to_charge": -1, "G₀W₀'s_level_with_the_atoms_held_eV": 6.57, "r²SCAN's_relaxation_energy_eV": 0.75, "change_in_a_larger_supercell_eV": -0.05}]}}}}, "HSE06": {"method": {"name": "HSE06 supercell at one k-point, with the atoms relaxed from where r²SCAN left them after a search in PBEsol, and also from where the other hybrid did, and corrected for its size, with r²SCAN's changes of energy in a larger supercell of 160 atoms", "program": "Our DFT code, after the semilocal runs in VASP 6.6.1, with our own scripts for the search, the relaxations and the size correction", "known_error": "As it's run here, against 18 measured levels of s and p elements on a site (13 in Si or Ge), this method was 0.08 eV off on average, or 9% of the gap (36% at worst), and mostly too high, where guessing mid-gap is 32% off. That passed our mark. The tests of the method as it's run here weren't blind: the calculation, and our rules for which values count, were refined after results on those cases had been seen, though nothing was fitted to them."}, "values": {"host_band_gap_eV": 5.65, "stable_charges": null, "transition_levels": [{"charges": "+1/0", "above_valence_band_eV": null, "below_conduction_band_eV": null}, {"charges": "0/-1", "above_valence_band_eV": 5.33, "below_conduction_band_eV": 0.32}], "capture_of_a_carrier": {"charge_before": -1, "captures": "hole", "zero_phonon_line_eV": 5.33, "relaxation_energy_eV": 1.22, "mean_phonon_energy_meV": 51, "huang_rhys_factor": 24.2, "classical_barrier_to_nonradiative_capture_eV": 3.46, "emission_peak_if_radiative_eV": 4.11, "emission_width_at_300_K_eV": 0.67}}}, "DD-RSH-CAM": {"method": {"name": "DD-RSH-CAM supercell at one k-point, with the atoms relaxed from where r²SCAN left them after a search in PBEsol, and also from where the other hybrid did, and corrected for its size, with r²SCAN's changes of energy in a larger supercell of 160 atoms", "program": "Our DFT code, after the semilocal runs in VASP 6.6.1, with our own scripts for the search, the relaxations and the size correction", "known_error": "As it's run here, against 16 measured levels of s and p elements on a site (13 in Si or Ge), this method was 0.10 eV off on average, or 10% of the gap (42% at worst), and mostly too high, where guessing mid-gap is 31% off. That passed our mark. It gave no value for 2 more. The tests of the method as it's run here weren't blind: the calculation, and our rules for which values count, were refined after results on those cases had been seen, though nothing was fitted to them."}, "values": {"host_band_gap_eV": 7.08, "stable_charges": null, "transition_levels": [{"charges": "+1/0", "above_valence_band_eV": null, "below_conduction_band_eV": null}, {"charges": "0/-1", "above_valence_band_eV": 6.36, "below_conduction_band_eV": 0.72}, {"charges": "-1/-2", "above_valence_band_eV": 6.92, "below_conduction_band_eV": 0.16}]}}}, "agreement": "This defect has no settled list of stable charges in HSE06 or DD-RSH-CAM, so the functionals aren't compared on those, or on whether it has donor or acceptor levels. The one level that can be compared is (0/−1): r²SCAN, HSE06 and DD-RSH-CAM put it 94%, 94% and 90% of the way up their gaps, and differ by 4% of the gap. Levels that aren't settled in HSE06 and DD-RSH-CAM are left out of this comparison, and may differ more. These results aren't independent: the hybrids start from r²SCAN's structures and spins, or from each other's, and try no other charge, and r²SCAN takes HSE06's band edges.", "formation_energy_from_the_elements_in_mid_gap": {"about": "The guest comes from its element at 0 K, and any atom that it replaces returns to its own, so no compound limits their chemical potentials. The Fermi level is in the middle of HSE06's gap, and each method has its own lowest charge there. The elements have r²SCAN's structures and magnetic orders in each method, but for weak moments and moves worth under 0.05 eV, and any change that r²SCAN found in a larger supercell is added in each. Unless it's noted otherwise, the r²SCAN and rev-vdW-DF2 values are VASP's, shifted by our DFT code's difference from it on single points in r²SCAN. The HSE06 value comes from the same code and supercells as its levels, with no dispersion forces. The rev-vdW-DF2 value comes from single points in VASP on r²SCAN's structures and spins, at each charge within 0.5 eV of the lowest in r²SCAN. HSE06's and rev-vdW-DF2's formation energies haven't been checked against measurements. HSE06's value rests on elemental La and Y, and a hybrid is poorly suited to a metal with partly filled d bands.", "r²SCAN": {"program": "VASP, shifted towards our DFT code", "charge": 0, "energy_eV": 0.8}, "HSE06": {"program": "our DFT code", "charge": 0, "energy_eV": 0.77, "by_charge_with_fermi_level_at_valence_band_top_eV": {"0": 0.77, "−1": 6.11}}, "rev-vdW-DF2": {"program": "VASP, shifted towards our DFT code", "charge": 0, "energy_eV": 0.75}, "agreement": {"on_the_sign": "they agree", "spread_eV": 0.05, "spread_as_percent_of_the_mean_size": 6}}, "explaining_quantities": {"about": "These are for the first supercell, and the charges that came out stable, except those whose energy is only an estimate. Each functional relaxes from the last one's structure, and stops once it's predicted to gain under 8 meV more (16 in r²SCAN, after its first step), so distances may be a few hundredths of an Å off its own minimum, or still the last one's. One k-point can split bonds that should be equal, by as much as 6% for a soft centre in a narrow gap, and so a splitting of that size doesn't show a real distortion. A guest's move off its site may be false too. Orbitals are Kohn–Sham ones at the supercell's one k-point, which misses the band edges, and count from that functional's own valence-band top with no correction for the cell's charge, so they aren't transition levels. The nearest atoms needn't all be bonded.", "host_band_edges_on_r²SCAN's_structure_with_the_mean_potentials_aligned": {"r²SCAN": {"valence_band_top_eV": 0.0, "conduction_band_bottom_eV": 4.67}, "HSE06": {"valence_band_top_eV": -0.74, "conduction_band_bottom_eV": 4.92}}, "host_static_permittivity_in_r²SCAN_principal_values": [12.8, 12.8, 12.8], "r²SCAN": {"moments_and_shares": "within VASP's atomic spheres", "nearest_atoms_of_the_replaced_atom_Å": {"O": [2.28, 2.28, 2.28, 2.28, 2.28, 2.28]}, "by_charge": {"+1": {"is_settled": false, "nearest_atoms_Å": {"O": [2.36, 2.39, 2.39, 2.39, 2.4, 2.53]}, "guest_off_its_site_Å": 0.03, "largest_move_of_a_host_atom_Å": 0.32, "percent_of_the_trapped_carrier_on_the_guest": 1}, "0": {"no_atom_moved_in_this_functional": true, "nearest_atoms_Å": {"O": [2.39, 2.39, 2.4, 2.39, 2.4, 2.4]}, "guest_off_its_site_Å": 0.0, "largest_move_of_a_host_atom_Å": 0.12, "the_cell's_moment_μB": 0, "highest_filled_orbital": {"eV": -0.03, "percent_on_the_guest": 0}, "lowest_empty_orbital": {"eV": 5.01, "percent_on_the_guest": 16}}, "-1": {"nearest_atoms_Å": {"O": [2.4, 2.4, 2.4, 2.47, 2.47, 2.47]}, "guest_off_its_site_Å": 0.17, "largest_move_of_a_host_atom_Å": 0.21, "the_cell's_moment_μB": 1, "moment_on_the_guest_μB": 0.12, "highest_filled_orbital": {"eV": 3.74, "percent_on_the_guest": 21}, "lowest_empty_orbital": {"eV": 4.97, "percent_on_the_guest": 10}}}}, "HSE06": {"moments_and_shares": "Hirshfeld's and Voronoi's, in our DFT code", "nearest_atoms_of_the_replaced_atom_Å": {"O": [2.28, 2.28, 2.28, 2.28, 2.28, 2.28]}, "by_charge": {"+1": {"is_settled": false, "nearest_atoms_Å": {"O": [2.35, 2.38, 2.38, 2.39, 2.39, 2.54]}, "guest_off_its_site_Å": 0.04, "largest_move_of_a_host_atom_Å": 0.33, "the_cell's_moment_μB": 1, "moment_on_the_guest_μB": 0.01, "highest_filled_orbital": {"eV": -0.07, "percent_on_the_guest": 0}, "lowest_empty_orbital": {"eV": 1.47, "percent_on_the_guest": 1}}, "0": {"is_settled": false, "no_atom_moved_in_this_functional": true, "nearest_atoms_Å": {"O": [2.39, 2.39, 2.4, 2.4, 2.4, 2.4]}, "guest_off_its_site_Å": 0.0, "largest_move_of_a_host_atom_Å": 0.12, "the_cell's_moment_μB": 0, "highest_filled_orbital": {"eV": -0.03, "percent_on_the_guest": 0}, "lowest_empty_orbital": {"eV": 6.02, "percent_on_the_guest": 10}}, "-1": {"is_settled": false, "nearest_atoms_Å": {"O": [2.39, 2.39, 2.39, 2.46, 2.46, 2.46]}, "guest_off_its_site_Å": 0.15, "largest_move_of_a_host_atom_Å": 0.2, "the_cell's_moment_μB": 1, "moment_on_the_guest_μB": 0.23, "highest_filled_orbital": {"eV": 4.39, "percent_on_the_guest": 18}, "lowest_empty_orbital": {"eV": 6.02, "percent_on_the_guest": 5}}}}, "DD-RSH-CAM": {"moments_and_shares": "Hirshfeld's and Voronoi's, in our DFT code", "nearest_atoms_of_the_replaced_atom_Å": {"O": [2.28, 2.28, 2.28, 2.28, 2.28, 2.28]}, "by_charge": {"+2": {"is_settled": false, "nearest_atoms_Å": {"O": [2.28, 2.29, 2.33, 2.41, 2.42, 2.48]}, "guest_off_its_site_Å": 0.44, "largest_move_of_a_host_atom_Å": 1.53, "the_cell's_moment_μB": 0, "highest_filled_orbital": {"eV": -0.07, "percent_on_the_guest": 0}, "lowest_empty_orbital": {"eV": 6.38, "percent_on_the_guest": 3}}, "+1": {"is_settled": false, "nearest_atoms_Å": {"O": [2.39, 2.4, 2.4, 2.4, 2.4, 2.46]}, "guest_off_its_site_Å": 0.01, "largest_move_of_a_host_atom_Å": 0.25, "the_cell's_moment_μB": 1, "moment_on_the_guest_μB": 0.0, "highest_filled_orbital": {"eV": -0.06, "percent_on_the_guest": 0}, "lowest_empty_orbital": {"eV": 3.9, "percent_on_the_guest": 0}}, "0": {"is_settled": false, "no_atom_moved_in_this_functional": true, "nearest_atoms_Å": {"O": [2.39, 2.39, 2.39, 2.4, 2.39, 2.4]}, "guest_off_its_site_Å": 0.0, "largest_move_of_a_host_atom_Å": 0.12, "the_cell's_moment_μB": 0, "highest_filled_orbital": {"eV": -0.03, "percent_on_the_guest": 0}, "lowest_empty_orbital": {"eV": 7.47, "percent_on_the_guest": 9}}, "-1": {"is_settled": false, "nearest_atoms_Å": {"O": [2.4, 2.39, 2.39, 2.46, 2.46, 2.46]}, "guest_off_its_site_Å": 0.15, "largest_move_of_a_host_atom_Å": 0.2, "the_cell's_moment_μB": 1, "moment_on_the_guest_μB": 0.24, "highest_filled_orbital": {"eV": 4.96, "percent_on_the_guest": 19}, "lowest_empty_orbital": {"eV": 7.47, "percent_on_the_guest": 5}}, "-2": {"is_settled": false, "nearest_atoms_Å": {"O": [2.4, 2.4, 2.4, 2.49, 2.49, 2.49]}, "guest_off_its_site_Å": 0.17, "largest_move_of_a_host_atom_Å": 0.22, "the_cell's_moment_μB": 0, "highest_filled_orbital": {"eV": 5.5, "percent_on_the_guest": 16}, "lowest_empty_orbital": {"eV": 7.52, "percent_on_the_guest": 2}}}}}, "structure": {"host": {"relaxed_in": "r²SCAN", "relaxed_by": "our DFT code", "cell": {"a": 10.609}, "sites": [["Y", "8a", 0, 0, 0], ["Y", "24d", 0.2826, 0, 0.25], ["O", "48e", 0.0983, 0.1408, 0.6299]], "starting_structure": "a measured one from the Crystallography Open Database"}, "defect_in_r²SCAN": {"supercell_vectors_Å": [[0.0, 0.0, -10.609], [0.0, 10.609, 0.0], [10.609, 0.0, 0.0]], "the_16_nearest_atoms_from_the_guest_by_charge_Å": {"+1, not settled": [["O", 1.14, -1.53, -1.38], ["O", -1.52, -1.42, 1.17], ["O", 1.58, 1.41, -1.1], ["O", -1.39, 1.17, -1.55], ["O", 1.44, -1.11, 1.56], ["O", -1.32, 1.61, 1.44], ["Y", 2.37, 0.0, -2.67], ["Y", 2.7, -2.34, 0.04], ["Y", 0.06, 2.7, -2.34], ["Y", 0.03, -2.69, 2.36], ["Y", -2.29, -0.06, 2.79], ["Y", -2.7, 2.43, -0.11], ["Y", -2.98, 0.02, -2.67], ["Y", -2.63, -3.01, 0.03], ["Y", 0.05, -2.66, -2.98], ["Y", 2.7, 3.01, 0.0]], "0": [["O", 1.56, 1.42, -1.14], ["O", -1.14, 1.56, 1.42], ["O", 1.14, -1.56, -1.42], ["O", -1.42, 1.14, -1.56], ["O", -1.56, -1.42, 1.14], ["O", 1.42, -1.14, 1.56], ["Y", -0.02, -2.69, 2.34], ["Y", 2.34, -0.02, -2.69], ["Y", 2.68, -2.34, 0.01], ["Y", -2.35, 0.01, 2.69], ["Y", -2.69, 2.35, -0.01], ["Y", 0.01, 2.69, -2.35], ["Y", 3.01, -0.02, 2.66], ["Y", 2.66, 3.01, -0.01], ["Y", -2.66, -3.01, 0.02], ["Y", -3.01, 0.02, -2.66]], "-1": [["O", -1.33, 1.32, -1.49], ["O", 1.32, -1.49, -1.33], ["O", -1.5, -1.33, 1.32], ["O", 1.5, -1.05, 1.65], ["O", 1.65, 1.5, -1.05], ["O", -1.06, 1.65, 1.51], ["Y", 2.44, 0.08, -2.59], ["Y", -2.59, 2.44, 0.08], ["Y", 0.08, -2.59, 2.45], ["Y", 0.12, 2.79, -2.25], ["Y", 2.79, -2.25, 0.13], ["Y", -2.25, 0.12, 2.79], ["Y", 0.03, -2.49, -2.85], ["Y", -2.85, 0.03, -2.49], ["Y", -2.49, -2.85, 0.03], ["O", -1.29, -0.9, -3.81]]}}}, "notes": {"on all the methods": ["Charges from +2 to −2 were calculated, in a supercell of 80 atoms whose images lie 10.6 Å apart. There, at one mean-value k-point, away from Γ, VASP relaxed 88 defect structures with PBEsol, and then, with r²SCAN, the best at each charge that the defect held. A relaxation stops, often at its first step in the second functional, once it is predicted to gain under 4 meV more in the first or 8 meV in the second (16 after its first step), and that gain is counted. One that runs out of steps may have up to 50 meV left. The size correction (after Kumagai and Oba) uses a static permittivity of 12.8. Of the structures in PBEsol, 28 began from random distortions on the reported site, at charges of 0, −1 and −2. Where PBEsol left other forms near the best there, the lowest few were relaxed in r²SCAN too. That stage found no clearly lower state that is counted. Each of two sites of Y had its own search through the charges. The numbers here are for the site Y1, on which the defect costs least in r²SCAN, to within 0.1 eV, in mid-gap.", "The levels on the other site are only for information, and are from r²SCAN's energies in the first supercell, counted from HSE06's valence-band top. On Y2 it costs 0.01 eV more in mid-gap, and has (+1/0) at 0.59 eV; (0/−1) at 5.35 eV.", "An electron that might trap itself beside it wasn't sought.", "Only the nearest neighbours are listed, so longer bonds may be left out.", "An element's sites are numbered in the order in which the structure lists them.", "Every value leaves out spin–orbit coupling, which in r²SCAN hardly changes the host's gap.", "The host was relaxed with its symmetry kept. On a coarser k-mesh that both codes took, VASP's gap with the supercell's PAW files differs from our DFT code's in HSE06 by −0.007 eV (−0.1%), and in DD-RSH-CAM by −0.018 eV (−0.3%).", "DD-RSH-CAM's share of exact exchange comes from the electronic permittivity in r²SCAN, and wasn't made self-consistent. Fitted to the screening in the random-phase approximation on r²SCAN's bands, its inverse range is 1.37 Å⁻¹.", "The search can still miss a lower structure. In 91 settled defects of a random sample, twelve further random starting structures at each charge that they held lowered the least energy at some Fermi level by over 0.1 eV in 11, in r²SCAN's first supercell. The median of those falls was 0.4 eV (17% of the gap), and the largest 1.9 eV. Counting unstable charges too, 27 of 424 states fell by over 0.1 eV. This record's values include no such further random structures.", "To scale any error here, 0.1 eV is 1.8% of this crystal's gap in HSE06. The tests and other runs of ours that the methods' notes cite mostly used earlier builds of the programs."], "on r²SCAN": ["Aligned by the mean electrostatic potential, HSE06's valence-band top lies 0.74 eV below r²SCAN's, and its conduction-band bottom 0.24 eV above r²SCAN's, whose gap is 4.67 eV with the supercell's settings. Unless it is said below, a deep level stays put while those edges move, so its depth changes by that edge's shift.", "With r²SCAN, VASP also relaxed the states that are stable or nearly so in a larger supercell, of 160 atoms whose images lie 15.0 Å apart, and corrected them likewise. That changed their energies by +0.01 eV at +1 with the hole trapped, 0.00 eV at 0, −0.05 eV at −1 and −0.05 eV at −2. The results include those changes, while the structures and the relaxation that follows a capture are the first cell's. Any other charge takes the change of the nearest one that was repeated without a trapped carrier. Counting from the valence-band top, the first cell alone gave (+1/0) at 0.63 eV; (0/−1) at 5.34 eV. Not all of that is settled.", "At a charge of 0, it has 6 O at 2.39 Å, where Y had 6 O at 2.28 Å. At a charge of −1, with one unpaired electron and 75% of the atoms' spin on one La and three Y, it has 6 O at 2.40 to 2.47 Å, where Y had 6 O at 2.28 Å. At a charge of +1 the defect has the localised hole. It is shared by two O, which close from 2.86 to 2.56 Å and hold 46% and 30% of its orbital.", "At a charge of +2 it or the atoms near it can rearrange, but the best such structure that was found misses being stable by 0.78 eV where it comes nearest: it has 6 O at 2.29 to 2.50 Å, where Y had 6 O at 2.28 Å, and lies 0.5 Å off the site, and one O atom has moved 1.5 Å off its site, and two O have formed a bond of 1.51 Å.", "The following capture's numbers are only for information, and aren't settled, since the energy of one of its two charges isn't. At a charge of +1 the defect can capture an electron from the conduction-band bottom, which frees 5.02 eV. The atoms then move, by 2.5 amu^½ Å in mass-weighted distance, and give 1.12 eV to phonons, so the emission peaks at 3.90 eV. Of that relaxation, 0.32 eV is the correction for the cell's size, mostly for the ions' polarisation beyond it. The motion and its forces are only those within the cell. By the forces that set off that motion, the phonons' mean energy is 50 meV, and so the Huang–Rhys factor is 22. That makes the band 0.56 eV wide at half its height in the cold, and 0.65 eV at 300 K. The two states' parabolas cross 3.4 eV up, which is the classical barrier to capture without light. Any error in HSE06's gap passes into these energies.", "Where La has a partly filled d or f shell, its levels are less sure, since r²SCAN misplaces such a shell.", "A hole traps itself beside it by 0.63 eV, and in the perfect crystal by 0.51 eV, so the defect hardly binds it, and the energy and levels at a charge of +1 aren't counted.", "These numbers aren't settled, and are only for information. With the Fermi level at the valence-band top, the formation energy came out at 0.44 eV at a charge of +2 and −0.34 eV at +1. A localised carrier's energy is from an orbital of the distorted cell without it, and moves with its band edge from r²SCAN to HSE06. Counted from the valence-band top, the runs put the level (+1/0) at 0.63 eV.", "O₂ is taken as no richer than at 1000 K and 1 bar, and all else is at 0 K. With the Fermi level less than 0.08 eV below the conduction-band bottom its energy is below zero, so it would form until it had pushed the Fermi level back.", "By this method, the last electron at a charge of −1 is bound hardly more deeply, if at all, than one that traps itself in the perfect crystal, which gains perhaps 0.41 eV with its self-interaction avoided. So it may belong or pass to the host, and that charge may not be stable. HSE06 often makes so wide a gap too narrow, by a few tenths of an eV or, in the widest, by over 2 eV, so levels may lie further from one edge or both than is given, and one just inside the true gap may be missed. The edges' error also passes into the formation energies of charged states, and of those with a shallow or localised carrier.", "The chemical potentials rest on energies at 0 K in r²SCAN, by our DFT code, of the elements, the host and any competing phases, each relaxed within its symmetry and searched for lower magnetic states in small cells. Those phases were picked from lists of known and predicted crystals by earlier calculations and learned potentials' estimates, so one may have been missed. Unmeasured cells that seem to be only the host with a little of the guest weren't counted.", "The formation energy depends only on the difference between the two chemical potentials, and other pairs may give the same."], "on HSE06": ["Our DFT code then relaxed the perfect cell and six of the defect's structures in HSE06, on the same lattice. The perfect cell's atoms hardly moved. The valence-band top and the gap of 5.65 eV are HSE06's by our DFT code for the crystal's own cell, whose atoms were relaxed likewise, but on a k-mesh and with its symmetry kept. That hardly changed the gap.", "The study in r²SCAN has these doubts. A hole traps itself beside it by 0.63 eV, and in the perfect crystal by 0.51 eV, so the defect hardly binds it, and the energy and levels at a charge of +1 aren't counted. The hybrid started only from its structures and what those became in the other hybrid, so a level beside a charge of +1 isn't settled here either.", "At each structure's end our DFT code searched for a lower electronic state, with the net spin free. The atoms were held in that search, so it can miss a state that is lower only once they have moved. For the states that count it found none more than 0.03 eV lower.", "At a charge of +1 the defect was also relaxed from the structure and spin that it has in DD-RSH-CAM, which gave no clearly lower state that it holds tightly.", "With r²SCAN, VASP also relaxed the states that are stable or nearly so in a larger supercell, of 160 atoms whose images lie 15.0 Å apart, and corrected them likewise. That changed their energies by +0.01 eV at +1, 0.00 eV at 0, −0.05 eV at −1 and −0.05 eV at −2. HSE06 wasn't run in that cell, and its energies at those charges are given the same changes. Any other charge takes the change of the nearest one that was repeated without a trapped carrier. Where its own hole is spread and not trapped, that state takes the change of the one without it.", "As the Fermi level rises through the gap, the defect's charge seems to go from +1 to 0, then −1. (+1/0) isn't settled, and came out 0.27 eV above the valence-band top and 5.38 eV below the conduction-band bottom. (0/−1) lies 5.33 eV above the valence-band top and 0.32 eV below the conduction-band bottom.", "Counting from the valence-band top, the study from r²SCAN's energies, in the same gap, has (+1/0) at 0.63 eV; (0/−1) at 5.29 eV. That study's energy at a charge of +1 isn't plain r²SCAN's, whose self-interaction tends to spread a carrier. The trapped hole's energy is taken from its orbital, as calculated in the same structure without that carrier. Not all of that study's levels are settled.", "At a charge of 0, it has 6 O at 2.40 Å, where Y had 6 O at 2.28 Å. At a charge of +1, with one unpaired electron and 88% of the atoms' spin on two O, it has 6 O at 2.35 to 2.54 Å, where Y had 6 O at 2.28 Å. At a charge of −1, with one unpaired electron and 72% of the atoms' spin on one La and three Y, it has 6 O at 2.39 to 2.46 Å, where Y had 6 O at 2.28 Å.", "At a charge of +2 it can rearrange, but the best such structure that was found misses being stable by 0.17 eV where it comes nearest: it has 6 O at 2.28 to 2.48 Å, where Y had 6 O at 2.28 Å, and lies 0.5 Å off the site, and one O atom has moved 1.5 Å off its site, and two O have formed a bond of 1.49 Å.", "The defect's own relaxation in HSE06 gained 0.03 eV at +2, 0.01 eV at +1, 0.00 eV at 0, 0.02 eV at −1 and 0.01 eV at −2. With self-interaction taken out, the study in r²SCAN traps a hole 0.63 eV from the valence-band top, at a charge of +1. Methods can differ by half an eV or more on such a carrier, even on one structure.", "At a charge of −1 the defect can capture a hole from the valence-band top, which frees 5.33 eV. The atoms then move, by 2.9 amu^½ Å in mass-weighted distance, and give 1.22 eV to phonons, so the emission peaks at 4.11 eV. Of that relaxation, 0.32 eV is the correction for the cell's size, mostly for the ions' polarisation beyond it. The motion and its forces are only those within the cell. By the forces that set off that motion, the phonons' mean energy is 51 meV, and so the Huang–Rhys factor is 24. That makes the band 0.59 eV wide at half its height in the cold, and 0.67 eV at 300 K. The two states' parabolas cross 3.5 eV up, which is the classical barrier to capture without light. Any error in HSE06's gap passes into these energies. Stiff modes rule the phonons' mean energy, so the Huang–Rhys factor is a lower bound. This hybrid's light, as it's calculated here, wasn't checked against measurement.", "Where La has a partly filled d or f shell, its levels are less sure, since its starting structures and spins come from semilocal functionals, and a hybrid too can misplace such a shell.", "In the study in r²SCAN, the last electron at a charge of −1 is bound hardly more deeply, if at all, than one that traps itself in the perfect crystal, which gains perhaps 0.41 eV with its self-interaction avoided. So it may belong or pass to the host, and that charge may not be stable. HSE06 often makes so wide a gap too narrow, by a few tenths of an eV or, in the widest, by over 2 eV, so levels may lie further from one edge or both than is given, and one just inside the true gap may be missed.", "The search can miss holes that are trapped on separate anions, and the hybrid was given a further start for them only where its notes say so, on one choice of atoms. So a state with several holes may lie lower than any here, by some tenths of an eV or more, which would move or add levels on the valence band's side."], "on DD-RSH-CAM": ["Our DFT code then relaxed the perfect cell and six of the defect's structures in DD-RSH-CAM, on the same lattice. The perfect cell's atoms moved by up to 0.01 Å, which gained 0.03 eV, and the defect's structures were given the same moves beforehand. The valence-band top and the gap of 7.08 eV are DD-RSH-CAM's by our DFT code for the crystal's own cell, whose atoms were relaxed likewise, but on a k-mesh and with its symmetry kept. That hardly changed the gap. DD-RSH-CAM's share of exact exchange falls from 100% at short range to 27% at long range, which is the inverse of the crystal's electronic permittivity, and is half way between at 0.3 Å.", "The study in r²SCAN has these doubts. A hole traps itself beside it by 0.63 eV, and in the perfect crystal by 0.51 eV, so the defect hardly binds it, and the energy and levels at a charge of +1 aren't counted. The hybrid started only from its structures and what those became in the other hybrid, so a level beside a charge of +1 isn't settled here either.", "At a charge of +2, some of the holes are in a bond between the host's own O atoms. In DD-RSH-CAM the lowest such bond that we found in the perfect crystal, calculated likewise, has its own level (+2/0) 1.54 eV above the valence-band top. The defect's state in DD-RSH-CAM lies 0.89 eV higher than it would with such holes in such bonds far away (by that bond's energy in the first supercell), so they are taken as the host's, and that method counts no charge from +2 up. Whether a charge more positive than +1 is stable isn't known.", "At each structure's end our DFT code searched for a lower electronic state, with the net spin free. The atoms were held in that search, so it can miss a state that is lower only once they have moved. For the states that count it found none more than 0.03 eV lower.", "At a charge of +1 the defect was also relaxed from the structure and spin that it has in HSE06, which gave no clearly lower state that it holds tightly.", "With r²SCAN, VASP also relaxed the states that are stable or nearly so in a larger supercell, of 160 atoms whose images lie 15.0 Å apart, and corrected them likewise. That changed their energies by +0.01 eV at +1, 0.00 eV at 0, −0.05 eV at −1 and −0.05 eV at −2. DD-RSH-CAM wasn't run in that cell, and its energies at those charges are given the same changes. Any other charge takes the change of the nearest one that was repeated without a trapped carrier. Where its own hole is spread and not trapped, that state takes the change of the one without it.", "As the Fermi level rises through the gap, the defect's charge seems to go from +2 to +1, then 0, then −1, then −2. (+2/+1) isn't settled, and came out 0.76 eV above the valence-band top and 6.33 eV below the conduction-band bottom. (+1/0) isn't settled, and came out 1.50 eV above the valence-band top and 5.58 eV below the conduction-band bottom. (0/−1) lies 6.36 eV above the valence-band top and 0.72 eV below the conduction-band bottom. (−1/−2) lies 6.92 eV above the valence-band top and 0.16 eV below the conduction-band bottom.", "Counting from the valence-band top, the study from r²SCAN's energies, in HSE06's gap of 5.7 eV, has (+1/0) at 0.63 eV; (0/−1) at 5.29 eV. That puts (+1/0) 5.02 eV and (0/−1) 0.36 eV below HSE06's conduction-band bottom. That study's energy at a charge of +1 isn't plain r²SCAN's, whose self-interaction tends to spread a carrier. The trapped hole's energy is taken from its orbital, as calculated in the same structure without that carrier. Not all of that study's levels are settled.", "At a charge of 0, it has 6 O at 2.39 Å, where Y had 6 O at 2.28 Å. At a charge of +1, with one unpaired electron and 85% of the atoms' spin on one O, it has 6 O at 2.39 to 2.46 Å, where Y had 6 O at 2.28 Å. At a charge of −1, with one unpaired electron and 72% of the atoms' spin on one La and three Y, it has 6 O at 2.39 to 2.46 Å, where Y had 6 O at 2.28 Å. At a charge of +2, it has 6 O at 2.28 to 2.48 Å, where Y had 6 O at 2.28 Å, and lies 0.4 Å off the site, and one O atom has moved 1.5 Å off its site, and two O have formed a bond of 1.46 Å. At a charge of −2, it has 6 O at 2.40 to 2.49 Å, where Y had 6 O at 2.28 Å.", "The defect's own relaxation in DD-RSH-CAM gained 0.09 eV at +2, 0.17 eV at +1, 0.00 eV at 0, 0.02 eV at −1 and 0.03 eV at −2. With self-interaction taken out, the study in r²SCAN traps a hole 0.63 eV from the valence-band top, at a charge of +1. Methods can differ by half an eV or more on such a carrier, even on one structure.", "The following capture's numbers are only for information, and aren't settled, since its level isn't. At a charge of +1 the defect can capture an electron from the conduction-band bottom, which frees 5.58 eV. The atoms then move, by 3.2 amu^½ Å in mass-weighted distance, and give 1.53 eV to phonons, so the emission peaks at 4.05 eV. Of that relaxation, 0.29 eV is the correction for the cell's size, mostly for the ions' polarisation beyond it. The motion and its forces are only those within the cell. By the forces that set off that motion, the phonons' mean energy is 46 meV, and so the Huang–Rhys factor is 33. That makes the band 0.63 eV wide at half its height in the cold, and 0.74 eV at 300 K. The two states' parabolas cross 2.7 eV up, which is the classical barrier to capture without light. Any error in DD-RSH-CAM's gap passes into these energies.", "Where La has a partly filled d or f shell, its levels are less sure, since its starting structures and spins come from semilocal functionals, and a hybrid too can misplace such a shell. That near the conduction-band bottom, and at so high a charge, (−1/−2) may not lie in the gap at all, given the error of the correction for the cell's size.", "In the study in r²SCAN, the last electron at a charge of −1 and −2 is bound hardly more deeply, if at all, than one that traps itself in the perfect crystal, which gains perhaps 0.41 eV with its self-interaction avoided. So it may belong or pass to the host, and those charges may not be stable. In our tests on oxides of Zn, Cd or main-group metals, DD-RSH-CAM's gap was usually wider than the measured one, in nine of them by 0.7 eV on average. So this gap may be too wide, and levels may lie nearer one edge or both than is given.", "The search can miss holes that are trapped on separate anions, and the hybrid was given a further start for them only where its notes say so, on one choice of atoms. So a state with several holes may lie lower than any here, by some tenths of an eV or more, which would move or add levels on the valence band's side.", "This La has its usual valence at a charge of 0, so at −2 the last electrons may be trapped on the host's atoms beside it.", "This La has no valence electron left to give once the defect's charge is 0, so at +2 the further holes are on the host's atoms."]}, "run_times": ["HSE06 single point, with a search for lower states, in our DFT code, 2 runs (80 atoms): 326 to 388 s each on 8 vCPUs (AMD EPYC, Intel Xeon).", "HSE06 relaxation, with a search for lower states, in our DFT code (80 atoms): 232 s on 8 vCPUs (AMD EPYC).", "HSE06 band edges of the host in our DFT code (40 atoms): 54 s on 16 vCPUs (AMD EPYC).", "HSE06 relaxation of the host's own cell in our DFT code (40 atoms): 318 s on 8 vCPUs (Intel Xeon).", "HSE06 band edges of the host in our DFT code (40 atoms): 151 s on 8 vCPUs (Intel Xeon).", "HSE06 relaxation, with a search for lower states, in our DFT code, 6 runs (80 atoms): 16 to 34 s each on one H200.", "DD-RSH-CAM single point, with a search for lower states, in our DFT code, 2 runs (80 atoms): 476 to 528 s each on 8 vCPUs (AMD EPYC, Intel Xeon).", "DD-RSH-CAM relaxation, with a search for lower states, in our DFT code (80 atoms): 414 s on 8 vCPUs (AMD EPYC).", "DD-RSH-CAM band edges of the host in our DFT code (40 atoms): 93 s on 16 vCPUs (AMD EPYC).", "DD-RSH-CAM relaxation of the host's own cell in our DFT code (40 atoms): 278 s on 8 vCPUs (AMD EPYC).", "DD-RSH-CAM band edges of the host in our DFT code (40 atoms): 675 s on 8 vCPUs (Intel Xeon).", "DD-RSH-CAM relaxation, with a search for lower states, in our DFT code, 6 runs (80 atoms): 26 to 60 s each on one H200.", "HSE06 single point of a reference in our DFT code, 2 runs (2 to 4 atoms): 32 to 67 s each on 8 vCPUs (AMD EPYC).", "r²SCAN single point, with a search for lower states, in our DFT code, 4 runs (80 atoms): 51 to 439 s each on 8 vCPUs (AMD EPYC, Intel Xeon).", "r²SCAN single point of a reference in our DFT code, 2 runs (2 to 4 atoms): 5 to 11 s each on 8 vCPUs (AMD EPYC, Intel Xeon).", "G₀W₀ of the host in our DFT code (40 atoms): 73 s on 16 vCPUs (Intel Xeon).", "G₀W₀ of a doped supercell in our DFT code (80 atoms): 102 s on 16 vCPUs (AMD EPYC)."]}